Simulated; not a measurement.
{"material": "Ni₂B on AlGaSb₂(001)", "family": "metallic compounds on III–V and II–VI semiconductors", "design": {"semiconductor": "AlGaSb2", "face": "(001)", "contact": "Ni2B"}, "name": "Ni₂B on AlGaSb₂(001)", "semiconductor": "AlGaSb2", "semiconductor_face": "(001)", "contact": "Ni2B", "contact_structure": "relaxed from COD 1511265", "contact_space_group": "I4/mcm", "spin": "none, so any magnetic order is left out", "terminating_element": null, "segregated_element": null, "method": "Periodic cells of alternating semiconductor and contact, each with two interfaces and its own orientation of the contact, which takes the strain. The learned potential PET-MAD chose each cell's endings and arrangement. Our DFT code then relaxed all but the semiconductor's middle in r²SCAN (PAW, 480 eV). A barrier joins r²SCAN's Fermi level to the bulk's HSE06 band edges through the electrostatic potential in that middle, with spin–orbit coupling in the valence edge. It and the interface energy are means of the cell's two interfaces. The interface energy is against the bulk semiconductor and the strained contact, whose strain energy is the learned potential's, at the chemical potentials given, which are in the middle of any range that is left free, and against the pure element for any added atoms. That with no reservoir has each cell at the potentials that favour it least, of those that the two crystals allow with the difference between the two mixed elements held as given. A relaxation has settled once its forces are under 0.12 eV/Å and the next step promises under 0.03 eV, or once they are under 0.35 eV/Å and two steps have gained under 0.03 eV.", "check_against_measurements": {"summary": "This method failed its comparison with measurements on such contacts. Against 47 published barriers of cleanly laid contacts on III–V crystals, nearly all pure metals and two on an antimony-covered face, it was 0.30 eV off (root mean square), and 0.19 eV too low on average. The difference between two contacts on one crystal was 0.22 eV off, which is worse than the 0.17 eV of predicting none, though the difference between two semiconductors under one metal did beat that. These compounds, the ordered alloys and interface energies are unchecked. So these values are this method's, and aren't known to be a real contact's.", "properties": {}}, "notes": ["with one cell, the barrier is that of the arrangement found, and another search could give a different one", "every interface is clean and at 0 K; the search lets the outer 3 to 4 Å of each crystal mix, which for a reactive metal can take up most or all of the contact, as that may be only 11 Å thick", "the search is short and can miss the lowest arrangement, and the barriers have no image lowering or band bending", "the k-mesh is shifted to leave out the zone's centre, so states at a band's very edge aren't sampled; a negative barrier means that the Fermi level lies in the band, and its size is rough", "VASP supplied the band edges' small steps from the k-mesh to the true extrema, and the spin–orbit shift", "the two mixed elements' chemical potentials differ as the energies of formation of AlSb and GaSb do, or as nearly as the contact allows", "AlGaSb₂ is an ordered crystal, which stands for the alloy with equal parts", "a parent compound's calculated gap is 0.2 to 0.4 eV too narrow, so this crystal's is probably narrower than the real alloy's"], "caution": "Some of these results are doubtful; see the notes after them.", "electron_barrier_eV": 0.6, "hole_barrier_eV": 0.25, "hse06_band_gap_eV": 0.85, "interface_energy_J_per_m2": 0.75, "interface_energy_with_no_reservoir_J_per_m2": 1.03, "values_are": "means over the cells", "cells_without_a_result": 0, "barrier_standard_error_eV": 0.14, "barrier_standard_error_is": "from the 0.14 eV by which such a contact's cells usually scatter", "chemical_potentials_against_the_elements_eV": {"Al": -0.3, "Ga": -0.23, "Sb": -0.23, "Ni": -0.22, "B": -0.43}, "cells": [{"contact_face": "(001)", "contact_strains_percent": [-1.1, -1.1], "area_angstrom2": 95.0, "formula": "Al25B48Ga20Ni107Sb41", "electron_barrier_eV": 0.6, "hole_barrier_eV": 0.25, "interface_energy_J_per_m2": 0.75, "depth_of_the_deepest_atom_whose_bonding_differs_from_the_bulks_angstrom": 4.6, "k_mesh": [4, 4, 1], "largest_force_eV_per_angstrom": 0.039, "relaxation_settled": true, "thickest_mixed_layer_angstrom": 0.2, "contact_atoms": 155, "contact_atoms_over_3.6_angstrom_from_the_semiconductors": 99, "structure_from_the_learned_potential": {"lattice_angstrom": [[4.358, 8.716, 0.0], [-8.716, 4.358, 0.0], [-0.989, 5.822, 39.311]], "species": ["B", "B", "B", "B", "B", "B", "B", "B", "Ni", "Ni", "Ni", "Ni", "Ni", "Ni", "Ni", "Ni", "Ni", "Ni", "Ni", "Ni", "Ni", "Ni", "Ni", "Ni", "B", "B", "B", "B", "B", "B", "B", "B", "Ni", "Ni", "Ni", "Ni", "Ni", "Ni", "Ni", "Ni", "Ni", "Ni", "Ni", "Ni", "Ni", "Ni", "Ni", "Ni", "Al", "Al", "Al", "Sb", "Al", "Sb", "Sb", "Sb", "Sb", "Sb", "Ga", "Ga", "Ga", "Ga", "Ga", "Sb", "Sb", "Sb", "Sb", "Sb", "Al", "Al", "Al", "Al", "Al", "Sb", "Sb", "Sb", "Sb", "Sb", "Ga", "Ga", "Ga", "Ga", "Ga", "Sb", "Sb", "Sb", "Sb", "Sb", "Al", "Al", "Al", "Al", "Al", "Sb", "Sb", "Sb", "Sb", "Sb", "Ga", "Ga", "Ga", "Ga", "Ga", "Sb", "Sb", "Sb", "Sb", "Sb", "Al", "Al", "Al", "Al", "Al", "Sb", "Sb", "Sb", "Sb", "Sb", "Ga", "Ga", "Ga", "Ga", "Ga", "Sb", "Sb", "Sb", "Sb", "Al", "Sb", "Ni", "Al", "Al", "Al", "Al", "Ni", "Al", "Ni", "Ni", "Ni", "Ni", "Ni", "Ni", "Ni", "Ni", "Ni", "B", "B", "B", "B", "B", "B", "B", "B", "Ni", "Ni", "Ni", "Ni", "Ni", "Ni", "Ni", "Ni", "Ni", "Ni", "Ni", "Ni", "Ni", "Ni", "Ni", "Ni", "B", "B", "B", "B", "B", "B", "B", "B", "Ni", "Ni", "Ni", "Ni", "Ni", "Ni", "Ni", "Ni", "Ni", "Ni", "Ni", "Ni", "Ni", "Ni", "Ni", "Ni", "B", "B", "B", "B", "B", "B", "B", "B", "Ni", "Ni", "Ni", "Ni", "Ni", "Ni", "Ni", "Ni", "Ni", "Ni", "Ni", "Ni", "Ni", "Ni", "Ni", "Ni", "B", "B", "B", "B", "B", "B", "B", "B", "Ni", "Ni", "Ni", "Ni", "Ni", "Ni", "Ni", "Ni", "Ni", "Ni", "Ni", "Ni", "Ni", "Ni", "Ni", "Ni"], "cartesian_positions_angstrom": [[-3.249, 12.052, -15.191], [0.019, 2.243, -15.18], [-2.164, 8.78, -15.186], [-4.342, 4.424, -15.186], [1.106, 9.87, -15.19], [-1.074, 5.51, -15.187], [-5.43, 7.69, -15.188], [2.195, 6.599, -15.178], [0.376, 6.573, -14.132], [-2.146, 6.972, -14.154], [-6.894, 6.632, -14.113], [2.182, 8.419, -14.156], [-6.503, 9.138, -14.143], [-4.697, 10.976, -14.153], [-1.786, 2.223, -14.142], [-2.531, 4.444, -14.136], [-4.321, 2.608, -14.151], [-8.67, 4.798, -14.117], [-0.007, 4.045, -14.118], [-3.966, 8.755, -14.121], [-2.182, 10.588, -14.144], [-4.368, 6.237, -14.142], [-6.149, 4.396, -14.122], [-0.36, 8.801, -14.118], [2.197, 6.602, -13.081], [-1.071, 5.505, -13.01], [-5.429, 7.708, -12.993], [0.022, 2.241, -12.979], [1.103, 9.853, -13.024], [-3.244, 12.053, -13.003], [-4.344, 4.419, -13.01], [-2.162, 8.787, -12.991], [0.724, 5.594, -11.988], [-5.034, 11.998, -12.036], [-7.212, 7.628, -11.951], [-5.494, 9.515, -12.021], [1.178, 8.06, -12.026], [-2.872, 5.462, -12.025], [-3.315, 2.937, -12.046], [-7.664, 5.128, -11.979], [-1.157, 7.297, -12.01], [-1.457, 1.2, -12.006], [-1.029, 3.708, -11.985], [-3.644, 7.776, -11.972], [-3.166, 10.271, -11.991], [-5.352, 5.9, -12.016], [-5.81, 3.395, -11.983], [-0.675, 9.788, -11.963], [-4.288, 4.394, -10.358], [-8.991, 4.586, -10.063], [-0.172, 8.329, -10.1], [2.298, 6.682, -10.083], [-4.147, 9.177, -10.092], [0.253, 4.261, -9.893], [-2.573, 6.734, -9.857], [-2.165, 2.414, -9.887], [-6.596, 6.2, -9.876], [-1.753, 10.781, -9.834], [-4.373, 4.338, -7.799], [-4.36, 8.77, -7.671], [0.012, 0.756, -7.597], [-0.005, 3.3, -7.299], [0.006, 8.678, -7.664], [-6.537, 4.358, -6.152], [2.179, 4.358, -6.152], [2.179, 8.716, -6.152], [-2.179, 4.358, -6.152], [-2.179, 8.716, -6.152], [-2.179, 10.896, -4.608], [-6.537, 6.537, -4.608], [2.179, 6.537, -4.608], [-2.179, 2.179, -4.608], [-2.179, 6.537, -4.608], [-4.358, 2.179, -3.064], [-4.358, 6.537, -3.064], [-4.358, 10.896, -3.064], [0.0, 2.179, -3.064], [0.0, 6.537, -3.064], [-4.358, 4.358, -1.532], [-4.358, 8.716, -1.532], [0.0, 0.0, -1.532], [0.0, 4.358, -1.532], [0.0, 8.716, -1.532], [-6.537, 4.358, 0.0], [2.179, 4.358, 0.0], [2.179, 8.716, 0.0], [-2.179, 4.358, 0.0], [-2.179, 8.716, 0.0], [-2.179, 10.896, 1.544], [-6.537, 6.537, 1.544], [2.179, 6.537, 1.544], [-2.179, 2.179, 1.544], [-2.179, 6.537, 1.544], [-4.358, 2.179, 3.088], [-4.358, 6.537, 3.088], [-4.358, 10.896, 3.088], [0.0, 2.179, 3.088], [0.0, 6.537, 3.088], [-4.358, 4.358, 4.62], [-4.358, 8.716, 4.62], [0.0, 0.0, 4.62], [0.0, 4.358, 4.62], [0.0, 8.716, 4.62], [-6.537, 4.358, 6.152], [2.179, 4.358, 6.152], [2.179, 8.716, 6.152], [-2.179, 4.358, 6.152], [-2.179, 8.716, 6.152], [-2.249, 10.906, 7.73], [-6.503, 6.53, 7.666], [2.249, 6.536, 7.705], [-2.266, 2.181, 7.685], [-2.123, 6.536, 7.666], [-0.029, 2.113, 9.11], [-4.294, 6.477, 9.164], [0.059, 6.48, 9.237], [-4.433, 2.254, 9.286], [-4.376, 10.992, 9.384], [-4.347, 8.645, 10.693], [-0.025, 8.703, 10.686], [-0.004, 4.219, 10.682], [-4.502, 4.435, 10.954], [-8.555, 4.559, 11.0], [-6.54, 8.274, 12.264], [-2.162, 8.216, 12.271], [-2.1, 3.854, 12.328], [2.043, 8.957, 12.407], [-6.419, 5.479, 12.401], [-2.446, 11.313, 12.562], [-2.137, 2.141, 14.274], [-0.147, 0.433, 14.29], [-4.105, 5.215, 14.29], [0.121, 6.539, 14.358], [-4.286, 8.816, 14.39], [-5.887, 6.874, 14.411], [-4.588, 2.495, 14.432], [2.374, 7.432, 14.446], [-2.424, 7.048, 14.477], [-2.015, 9.545, 14.474], [0.262, 2.901, 14.483], [0.469, 8.976, 14.5], [-6.365, 4.344, 14.512], [1.928, 4.869, 14.522], [-1.637, 4.721, 14.552], [-3.883, 11.241, 14.596], [-7.387, 5.943, 15.569], [-5.417, 10.336, 15.581], [0.156, 4.655, 15.594], [2.208, 9.107, 15.595], [-1.004, 8.115, 15.621], [-2.989, 3.652, 15.652], [-4.217, 6.981, 15.681], [-2.162, 11.3, 15.702], [-0.592, 1.459, 16.467], [-4.91, 3.663, 16.516], [-0.932, 6.239, 16.551], [-3.105, 1.881, 16.559], [-3.141, 5.495, 16.551], [-5.303, 8.466, 16.579], [-0.991, 9.894, 16.627], [-5.66, 5.886, 16.617], [1.554, 5.853, 16.642], [3.365, 7.709, 16.63], [-7.494, 4.11, 16.628], [-2.78, 8.056, 16.64], [1.237, 3.322, 16.672], [0.814, 8.054, 16.673], [-1.274, 3.673, 16.689], [-3.565, 10.237, 16.713], [-2.073, 11.352, 17.681], [-4.233, 6.979, 17.666], [-3.139, 3.706, 17.659], [2.292, 9.159, 17.664], [-0.98, 8.057, 17.693], [-7.516, 5.892, 17.682], [-5.353, 10.258, 17.726], [0.12, 4.796, 17.718], [-2.438, 7.006, 18.78], [1.923, 4.82, 18.795], [-4.62, 2.664, 18.724], [-0.269, 0.495, 18.707], [0.076, 6.602, 18.746], [-4.277, 8.784, 18.759], [-2.1, 2.249, 18.75], [-6.44, 4.44, 18.771], [-2.045, 9.532, 18.775], [2.304, 7.358, 18.775], [-4.201, 5.177, 18.725], [0.138, 2.991, 18.785], [0.481, 9.148, 18.78], [-3.878, 11.343, 18.805], [-1.695, 4.775, 18.783], [-6.045, 6.948, 18.768], [-0.976, 8.072, 19.831], [-5.334, 10.252, 19.838], [-3.157, 3.706, 19.817], [-7.511, 5.887, 19.829], [-4.245, 6.976, 19.828], [0.112, 4.801, 19.847], [-2.061, 11.34, 19.824], [2.292, 9.162, 19.827], [-5.701, 5.91, 20.904], [-1.343, 3.725, 20.909], [-3.521, 10.269, 20.912], [0.833, 8.095, 20.907], [-3.178, 5.514, 20.886], [1.187, 3.337, 20.912], [-0.998, 9.877, 20.905], [3.36, 7.7, 20.904], [-5.306, 8.438, 20.901], [-0.949, 6.263, 20.902], [-7.486, 4.078, 20.904], [-3.127, 1.901, 20.897], [-2.781, 8.045, 20.912], [1.576, 5.87, 20.919], [-4.956, 3.68, 20.886], [-0.596, 1.496, 20.885], [-4.24, 6.974, 21.97], [0.115, 4.796, 21.974], [-2.062, 11.336, 21.971], [2.293, 9.157, 21.97], [-7.51, 5.886, 21.97], [-3.152, 3.708, 21.964], [-5.33, 10.247, 21.971], [-0.973, 8.069, 21.975], [-0.258, 0.47, 23.038], [-4.611, 2.647, 23.034], [1.928, 4.821, 23.046], [-2.43, 7.002, 23.039], [-6.442, 4.428, 23.035], [-2.09, 2.248, 23.035], [-4.262, 8.788, 23.032], [0.09, 6.605, 23.048], [0.14, 2.986, 23.039], [-4.214, 5.166, 23.029], [2.318, 7.347, 23.04], [-2.034, 9.53, 23.048], [-6.045, 6.949, 23.046], [-1.692, 4.774, 23.035], [-3.87, 11.314, 23.041], [0.49, 9.13, 23.049]]}, "structure_relaxed_in_r2scan": {"lattice_angstrom": [[4.358, 8.716, 0.0], [-8.716, 4.358, 0.0], [-0.988, 5.818, 39.304]], "species": ["B", "B", "B", "B", "B", "B", "B", "B", "Ni", "Ni", "Ni", "Ni", "Ni", "Ni", "Ni", "Ni", "Ni", "Ni", "Ni", "Ni", "Ni", "Ni", "Ni", "Ni", "B", "B", "B", "B", "B", "B", "B", "B", "Ni", "Ni", "Ni", "Ni", "Ni", "Ni", "Ni", "Ni", "Ni", "Ni", "Ni", "Ni", "Ni", "Ni", "Ni", "Ni", "Al", "Al", "Al", "Sb", "Al", "Sb", "Sb", "Sb", "Sb", "Sb", "Ga", "Ga", "Ga", "Ga", "Ga", "Sb", "Sb", "Sb", "Sb", "Sb", "Al", "Al", "Al", "Al", "Al", "Sb", "Sb", "Sb", "Sb", "Sb", "Ga", "Ga", "Ga", "Ga", "Ga", "Sb", "Sb", "Sb", "Sb", "Sb", "Al", "Al", "Al", "Al", "Al", "Sb", "Sb", "Sb", "Sb", "Sb", "Ga", "Ga", "Ga", "Ga", "Ga", "Sb", "Sb", "Sb", "Sb", "Sb", "Al", "Al", "Al", "Al", "Al", "Sb", "Sb", "Sb", "Sb", "Sb", "Ga", "Ga", "Ga", "Ga", "Ga", "Sb", "Sb", "Sb", "Sb", "Al", "Sb", "Ni", "Al", "Al", "Al", "Al", "Ni", "Al", "Ni", "Ni", "Ni", "Ni", "Ni", "Ni", "Ni", "Ni", "Ni", "B", "B", "B", "B", "B", "B", "B", "B", "Ni", "Ni", "Ni", "Ni", "Ni", "Ni", "Ni", "Ni", "Ni", "Ni", "Ni", "Ni", "Ni", "Ni", "Ni", "Ni", "B", "B", "B", "B", "B", "B", "B", "B", "Ni", "Ni", "Ni", "Ni", "Ni", "Ni", "Ni", "Ni", "Ni", "Ni", "Ni", "Ni", "Ni", "Ni", "Ni", "Ni", "B", "B", "B", "B", "B", "B", "B", "B", "Ni", "Ni", "Ni", "Ni", "Ni", "Ni", "Ni", "Ni", "Ni", "Ni", "Ni", "Ni", "Ni", "Ni", "Ni", "Ni", "B", "B", "B", "B", "B", "B", "B", "B", "Ni", "Ni", "Ni", "Ni", "Ni", "Ni", "Ni", "Ni", "Ni", "Ni", "Ni", "Ni", "Ni", "Ni", "Ni", "Ni"], "cartesian_positions_angstrom": [[-3.251, 12.057, -15.198], [0.018, 2.248, -15.187], [-2.166, 8.785, -15.192], [-4.344, 4.429, -15.212], [1.108, 9.874, -15.198], [-1.075, 5.516, -15.2], [-5.436, 7.697, -15.2], [2.196, 6.604, -15.186], [0.372, 6.577, -14.14], [-2.149, 6.973, -14.148], [-6.899, 6.645, -14.101], [2.185, 8.424, -14.16], [-6.506, 9.145, -14.144], [-4.695, 10.982, -14.155], [-1.788, 2.231, -14.135], [-2.538, 4.45, -14.14], [-4.324, 2.615, -14.162], [-8.671, 4.805, -14.114], [-0.015, 4.053, -14.115], [-3.974, 8.757, -14.123], [-2.183, 10.596, -14.142], [-4.372, 6.241, -14.154], [-6.148, 4.404, -14.13], [-0.357, 8.805, -14.127], [2.195, 6.607, -13.089], [-1.069, 5.506, -13.026], [-5.44, 7.719, -13.009], [0.02, 2.254, -12.994], [1.104, 9.853, -13.053], [-3.248, 12.066, -13.03], [-4.347, 4.425, -13.051], [-2.163, 8.791, -13.026], [0.718, 5.603, -11.992], [-5.023, 11.998, -12.036], [-7.21, 7.636, -11.928], [-5.494, 9.516, -12.017], [1.184, 8.072, -12.021], [-2.87, 5.454, -12.026], [-3.334, 2.939, -12.058], [-7.668, 5.14, -11.98], [-1.157, 7.304, -12.017], [-1.46, 1.204, -12.014], [-1.024, 3.718, -11.97], [-3.651, 7.786, -11.981], [-3.165, 10.275, -11.999], [-5.339, 5.91, -12.028], [-5.818, 3.417, -11.986], [-0.67, 9.786, -11.979], [-4.292, 4.399, -10.322], [-9.001, 4.592, -10.064], [-0.158, 8.34, -10.095], [2.304, 6.691, -10.077], [-4.152, 9.188, -10.084], [0.246, 4.31, -9.875], [-2.561, 6.734, -9.884], [-2.192, 2.422, -9.908], [-6.57, 6.188, -9.886], [-1.752, 10.792, -9.869], [-4.36, 4.358, -7.775], [-4.367, 8.784, -7.663], [-0.0, 0.729, -7.584], [0.003, 3.29, -7.316], [0.01, 8.649, -7.656], [-6.537, 4.358, -6.152], [2.179, 4.358, -6.152], [2.179, 8.716, -6.152], [-2.179, 4.358, -6.152], [-2.179, 8.716, -6.152], [-2.179, 10.896, -4.608], [-6.537, 6.537, -4.608], [2.179, 6.537, -4.608], [-2.179, 2.179, -4.608], [-2.179, 6.537, -4.608], [-4.358, 2.179, -3.064], [-4.358, 6.537, -3.064], [-4.358, 10.896, -3.064], [0.0, 2.179, -3.064], [0.0, 6.537, -3.064], [-4.358, 4.358, -1.532], [-4.358, 8.716, -1.532], [0.0, 0.0, -1.532], [0.0, 4.358, -1.532], [0.0, 8.716, -1.532], [-6.537, 4.358, 0.0], [2.179, 4.358, 0.0], [2.179, 8.716, 0.0], [-2.179, 4.358, 0.0], [-2.179, 8.716, 0.0], [-2.179, 10.896, 1.544], [-6.537, 6.537, 1.544], [2.179, 6.537, 1.544], [-2.179, 2.179, 1.544], [-2.179, 6.537, 1.544], [-4.358, 2.179, 3.088], [-4.358, 6.537, 3.088], [-4.358, 10.896, 3.088], [0.0, 2.179, 3.088], [0.0, 6.537, 3.088], [-4.358, 4.358, 4.62], [-4.358, 8.716, 4.62], [0.0, 0.0, 4.62], [0.0, 4.358, 4.62], [0.0, 8.716, 4.62], [-6.537, 4.358, 6.152], [2.179, 4.358, 6.152], [2.179, 8.716, 6.152], [-2.179, 4.358, 6.152], [-2.179, 8.716, 6.152], [-2.241, 10.903, 7.731], [-6.505, 6.536, 7.667], [2.236, 6.538, 7.709], [-2.265, 2.181, 7.687], [-2.121, 6.542, 7.664], [-0.032, 2.151, 9.115], [-4.291, 6.526, 9.16], [0.049, 6.503, 9.243], [-4.429, 2.262, 9.296], [-4.38, 11.013, 9.378], [-4.366, 8.681, 10.718], [-0.02, 8.717, 10.718], [-0.021, 4.258, 10.693], [-4.531, 4.476, 10.904], [-8.537, 4.588, 10.978], [-6.56, 8.258, 12.26], [-2.176, 8.191, 12.272], [-2.141, 3.882, 12.326], [2.061, 8.982, 12.427], [-6.418, 5.465, 12.391], [-2.459, 11.304, 12.59], [-2.131, 2.15, 14.275], [-0.135, 0.426, 14.312], [-4.113, 5.192, 14.329], [0.128, 6.516, 14.371], [-4.289, 8.81, 14.405], [-5.871, 6.868, 14.415], [-4.58, 2.477, 14.439], [2.375, 7.42, 14.45], [-2.428, 7.01, 14.462], [-2.022, 9.519, 14.48], [0.264, 2.892, 14.488], [0.471, 8.964, 14.491], [-6.348, 4.33, 14.514], [1.934, 4.852, 14.53], [-1.646, 4.701, 14.568], [-3.897, 11.235, 14.6], [-7.374, 5.932, 15.566], [-5.411, 10.323, 15.603], [0.159, 4.644, 15.61], [2.214, 9.109, 15.578], [-1.001, 8.097, 15.612], [-2.994, 3.635, 15.667], [-4.216, 6.974, 15.691], [-2.157, 11.29, 15.686], [-0.586, 1.454, 16.475], [-4.91, 3.645, 16.531], [-0.933, 6.236, 16.555], [-3.097, 1.863, 16.58], [-3.139, 5.487, 16.577], [-5.295, 8.453, 16.593], [-0.997, 9.874, 16.635], [-5.653, 5.879, 16.639], [1.56, 5.844, 16.651], [3.362, 7.705, 16.633], [-7.483, 4.102, 16.636], [-2.776, 8.042, 16.641], [1.241, 3.308, 16.673], [0.816, 8.055, 16.673], [-1.273, 3.667, 16.699], [-3.56, 10.234, 16.711], [-2.068, 11.342, 17.695], [-4.23, 6.975, 17.699], [-3.134, 3.697, 17.688], [2.296, 9.151, 17.685], [-0.975, 8.052, 17.707], [-7.507, 5.886, 17.701], [-5.347, 10.253, 17.733], [0.125, 4.786, 17.729], [-2.432, 7.001, 18.784], [1.927, 4.816, 18.793], [-4.618, 2.651, 18.724], [-0.263, 0.488, 18.706], [0.081, 6.6, 18.74], [-4.273, 8.786, 18.763], [-2.091, 2.246, 18.756], [-6.434, 4.435, 18.775], [-2.045, 9.528, 18.774], [2.307, 7.351, 18.774], [-4.205, 5.17, 18.733], [0.14, 2.986, 18.782], [0.479, 9.141, 18.778], [-3.874, 11.341, 18.795], [-1.694, 4.779, 18.779], [-6.048, 6.951, 18.775], [-0.972, 8.068, 19.832], [-5.331, 10.252, 19.838], [-3.154, 3.704, 19.81], [-7.506, 5.882, 19.828], [-4.241, 6.972, 19.826], [0.115, 4.798, 19.838], [-2.057, 11.337, 19.82], [2.295, 9.156, 19.822], [-5.698, 5.907, 20.904], [-1.344, 3.724, 20.902], [-3.52, 10.268, 20.901], [0.835, 8.093, 20.904], [-3.175, 5.51, 20.89], [1.187, 3.332, 20.909], [-0.995, 9.873, 20.903], [3.362, 7.699, 20.9], [-5.303, 8.434, 20.899], [-0.941, 6.262, 20.899], [-7.481, 4.078, 20.901], [-3.125, 1.9, 20.896], [-2.779, 8.042, 20.909], [1.576, 5.866, 20.91], [-4.952, 3.676, 20.88], [-0.593, 1.491, 20.88], [-4.239, 6.973, 21.971], [0.118, 4.795, 21.973], [-2.059, 11.337, 21.969], [2.295, 9.16, 21.971], [-7.509, 5.883, 21.974], [-3.151, 3.704, 21.968], [-5.332, 10.247, 21.971], [-0.971, 8.067, 21.976], [-0.259, 0.466, 23.036], [-4.608, 2.641, 23.025], [1.928, 4.816, 23.035], [-2.433, 6.998, 23.038], [-6.442, 4.425, 23.032], [-2.087, 2.249, 23.03], [-4.256, 8.787, 23.027], [0.09, 6.602, 23.05], [0.136, 2.989, 23.032], [-4.22, 5.162, 23.025], [2.31, 7.346, 23.031], [-2.036, 9.53, 23.044], [-6.046, 6.95, 23.04], [-1.696, 4.774, 23.026], [-3.873, 11.316, 23.03], [0.488, 9.13, 23.044]]}}], "notes_on_the_results": {"notes": ["the search could add or remove atoms at the chemical potentials given, as if from a reservoir, and the interface energy includes what that gained; had the two crystals been their only source, with pure elements left over or the alloy's proportions shifted, the same cells would give 1.03 J/m², or less if those elements reacted in turn", "along (001) this ordered alloy is a stack of pure planes, and the search tried only three of each face's four endings, so which parent compound's layer meets the contact, and a surplus of up to a plane, may come from that limit or from only a slight preference"]}, "run_times": ["structure search with the learned potential PET-MAD, 4 runs (221 to 316 atoms): 1,026 to 2,032 s each on 16 vCPUs (AMD EPYC, Intel Xeon).", "r²SCAN relaxation in our DFT code (241 atoms): 166 s on 60 vCPUs (AMD EPYC).", "r²SCAN single point in our DFT code (241 atoms): 1,535 s on 60 vCPUs (AMD EPYC)."]}